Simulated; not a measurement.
{"formula": "KNaMoO2F4", "space_group": "P4/nmm", "property": "lattice thermal conductivity", "of": {"temperature_K": 300}, "method": {"name": "harmonic phonons by finite displacements in r²SCAN", "program": "Our DFT code for the forces and phonopy 4.13 for the interpolation, with our own scripts for the force constants and sums", "known_error": "In our tests of r²SCAN, 11 of 136 crystals with a measured structure had an imaginary mode, and in 7 crystals whose lowest mode was at 20i to 73i cm⁻¹, VASP's lay within 9 cm⁻¹ of it."}, "notes": ["The remaining notes are on the crystal's structure and ground state.", "The gap in r²SCAN is typically 20 to 30% too narrow, by our tests."], "caution": "Some of these results are doubtful; see the notes after them.", "structure": {"origin_choice": 2, "cell": {"a": 5.953, "c": 8.307}, "sites": [["K", "2a", 0.75, 0.25, 0], ["Na", "2c", 0.25, 0.25, 0.2755], ["Mo", "2c", 0.25, 0.25, 0.7593], ["O", "2c", 0.25, 0.25, 0.5489], ["O", "2c", 0.25, 0.25, 0.9789], ["F", "8j", 0.0206, 0.0206, 0.7673]], "relaxed_in": "r²SCAN", "starting_structure": "a calculated one from the Materials Project"}, "values": {"conductivity_W_per_m_K": null}, "ground_state": {"method": "r²SCAN", "program": "our DFT code", "energy_above_hull_meV_per_atom": 158, "magnetic_order": "none"}, "notes_on_the_results": {"notes": ["No conductivity was calculated, since the Boltzmann equation needs every phonon to be real.", "There are imaginary modes at 6 of the 6 wavevectors that were calculated. The lowest calculated mode is 102i cm⁻¹ at Γ. It has 72% of its kinetic energy on O and 25% on F, and moves the atoms mostly perpendicular to c. O moves furthest. So the crystal would distort at 0 K, unless zero-point motion prevents it. Heat can make such a structure stable, which harmonic phonons can't show."]}, "run_times": {"this_property": ["Our DFT code, r²SCAN single point (18 atoms, 128 k-points): 20 s on 4 vCPUs (AMD EPYC).", "Our DFT code, r²SCAN single point, 47 runs: from 14 s (18 atoms, 128 k-points) to 41 s (36 atoms, 64 k-points) on 16 vCPUs (AMD EPYC), summing to 21 min.", "Our DFT code, r²SCAN DFPT permittivity and Born charges with their ground state (18 atoms, 64 k-points, further k-points of its own for the field's response): 15 s on 16 vCPUs (AMD EPYC).", "phonopy, phonon spectrum and thermal properties from given force constants (18 atoms): 3 s on 4 vCPUs (AMD EPYC).", "phonopy, phonon density of states from given force constants (18 atoms): 2 s on 4 vCPUs (AMD EPYC).", "Together these used 5.8 vCPU-hours."]}}